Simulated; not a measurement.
{"formula": "NbCrSi", "space_group": "Pnma", "property": "relaxed structure and formation energy", "method": {"name": "r²SCAN", "program": "dft", "known_error": "On magnetic metals in our tests, it missed measured formation enthalpies by 0.08 eV per atom and volumes by 2% on average. Its competing phases and elements may have used any of our builds. Put on one zero, their energies agreed within 0.13 meV per atom in nine of ten, but about one magnetic run in fifty ended in another state."}, "notes": ["A learned potential took the relaxation's first steps, and DFT finished it. No distortion of lower symmetry was looked for, except any that an order of spins or orbitals brings, so the crystal may be unstable against one.", "The hull is built from a list of measured and predicted phases of these elements, in the same method. Most of those were relaxed by a learned potential and then loosely by DFT, which in a few left the potential's cell as it was.", "In our tests the cohesive energies of 22 transition metals missed by 0.4 eV per atom on average, and a compound carries its elements' errors in proportion.", "The states at the Fermi level are averaged over about 0.1 eV.", "The formation energy is relative to bcc Nb, antiferromagnetic bcc Cr and diamond Si.", "r²SCAN puts the magnetic metals Cr, Fe and Co too low in energy beside many of their compounds, so one that has been made can seem unstable, most of all where that element is among its competing phases. In our tests, the formation energies of CoSb, Co₂P, Zr₂Co, HfCo₂, FeGe, FeSi and Cr₃Si lay about 0.1 to 0.2 eV per atom above measured ones, but those of Pt's alloys with Cr or Fe (CrPt₃, FePt, FePt₃ and Fe₃Pt) lay about as far below.", "r²SCAN can give a metal moments that are too large, or that the real one lacks, and can choose the wrong order."], "structure": {"cell": {"a": 6.297, "b": 3.679, "c": 7.601}, "sites": [["Nb", "4c", 0.0348, 0.25, 0.1732], ["Cr", "4c", 0.1368, 0.25, 0.555], ["Si", "4c", 0.2583, 0.25, 0.8638]], "relaxed_in": "r²SCAN", "before_relaxation": {"source": "a calculated one from the Open Quantum Materials Database", "space_group": "Pnma", "cell": {"a": 6.556, "b": 3.353, "c": 7.724}, "sites": [["Nb", "4c", 0.0405, 0.25, 0.1669], ["Cr", "4c", 0.1284, 0.25, 0.5618], ["Si", "4c", 0.2588, 0.25, 0.864]]}}, "values": {"formation_energy_eV_per_atom": -0.492, "energy_above_hull_meV_per_atom": 0, "cohesive_energy_eV_per_atom": 5.35, "band_gap_eV": 0.0, "states_at_fermi_level_per_eV_per_atom": 0.25, "unenhanced_sommerfeld_coefficient_mJ_per_K2_per_mol_of_atoms": 0.59, "density_g_per_cm3": 6.52, "volume_Å3_per_atom": 14.67, "magnetic_order": "antiferromagnetic", "kind_of_order_is_decided_in_this_method": true, "net_moment_μB_per_formula_unit": 0.0, "dimensions_of_bonding": 3, "is_polar": false, "nearest_neighbours_Å": {"Cr–Si": 2.44, "Nb–Si": 2.62}, "neighbours": {"Nb": "5 Si (2 at 2.62, 2 at 2.68 and 1 at 2.74 Å), 6 Cr (2 at 2.91, 3 at 2.97 and 1 at 3.05 Å) and 4 Nb (2 at 3.24 and 2 at 3.36 Å)", "Cr": "4 Si (2 at 2.44, 1 at 2.46 and 1 at 2.47 Å), 2 Cr at 2.66 Å and 6 Nb (2 at 2.91, 3 at 2.97 and 1 at 3.05 Å) [distorted cuboctahedron]", "Si": "4 Cr (2 at 2.44, 1 at 2.46 and 1 at 2.47 Å) and 5 Nb (2 at 2.62, 2 at 2.68 and 1 at 2.74 Å)"}, "shortest_distances_of_other_pairs_Å": {"Si–Si": 3.59}, "lowest_mixture_of_other_formulas": [{"formula": "Nb5Si3", "space_group": "I4/mcm", "share_of_atoms": 0.504, "formation_energy_eV_per_atom": -0.738, "structure_is_from": "the Materials Project"}, {"formula": "Cr3Si", "space_group": "Pm-3n", "share_of_atoms": 0.396, "formation_energy_eV_per_atom": -0.161, "structure_is_from": "the Materials Project"}, {"formula": "Nb2Cr4Si5", "space_group": "Ibam", "share_of_atoms": 0.099, "formation_energy_eV_per_atom": -0.41, "structure_is_from": "the Materials Project"}], "energy_above_that_mixture_meV_per_atom": -16}, "measured": ["Measured on CrNbSi (Fe2P type, P-62m): density 6.6 g/cm³ (direct density measurement)."], "notes_on_the_results": {"notes": ["Another structure of this formula, one from the Materials Project in space group P-62m, lies 29 meV per atom above the crystal.", "The relaxed crystal is itself among the listed phases, one from our own calculations.", "It has no gap, as the valence and conduction bands overlap, by at least 0.38 eV."]}, "run_times": {"relaxation_and_ground_state": ["The learned potential PET-OMat, first guess at the structure, which DFT may not use (12 atoms): 12 s on 4 vCPUs (AMD EPYC).", "r²SCAN single point, 4 runs (12 atoms): from 14 s (280 k-points, light settings) to 40 s (252 k-points, spin-polarised, light settings) on 4 vCPUs (Intel Xeon), summing to 95 s.", "r²SCAN single point, 38 runs (spin-polarised): from 7 s (12 atoms, 240 k-points, light settings) to 71 s (24 atoms, 144 k-points, light settings) on 16 vCPUs, summing to 15 min.", "r²SCAN relaxation, 14 runs (spin-polarised): from 16 s (12 atoms, 224 k-points, 4 steps) to 1.9 min (24 atoms, 108 k-points, 8 steps) on 16 vCPUs, summing to 9.4 min.", "r²SCAN single point with band energies, 4 runs (12 atoms, 500 k-points, spin-polarised): from 21 s (bands at 20 k-points) to 2.1 min (bands at 246 k-points) on 16 vCPUs, summing to 4.4 min.", "Together these used 7.7 vCPU-hours."]}}